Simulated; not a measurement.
{"material": "amorphous SiO₂/largely crystalline HfO₂ with an oxide layer of 75% Ta and 25% V", "family": "dipole layers between amorphous silica and largely crystalline hafnia", "design": {"dopant": "Ta", "codopant": "V", "share": 25}, "added_cations_1e14_per_cm2": {"Ta": 5.44, "V": 1.81}, "method": "Learned potentials made this structure. NEP89 quenched the two films, and PET-MAD relaxed them, and then, with every mass set to 25 u, melted the middle of the stack at 5000 K, held it at 3200 K for 4.5 ps, cooled it to 1400 K in 9 ps and then to 100 K, and relaxed it. r²SCAN at 500 eV (PAW, Γ point, dipole correction) then relaxed it for up to 12 steps, towards 0.12 eV/Å. Atoms tagged 0 stayed where the potentials put them, and those tagged 2 moved as one body. The undoped stacks' and crystalline oxides' values were calculated beforehand in the DFT code, with the same PAW files. A threshold shift is the vacuum step of a blank, which is the same stack with a layer of HfO₂, less this stack's.", "check_against_measurements": "This method missed its check: for six elements, differences between mean shifts were 0.32 V off, where 0.25 was allowed and predicting no change gives 0.44. That supports a large change's direction, and not its size. The other quantities are unchecked. No measured shift was compared for V.", "limits": "There is no silicon channel, gate metal or fixed charge, and the layer was put at the interface by hand. The potentials have no explicit long-range electrostatics. PET-MAD's energies favour large dipoles more than r²SCAN's do, so it probably exaggerates differences between layers. The slab's free faces can set its gap. The melt's height is fixed by an assumed volume for each oxide, which the added thickness mostly repeats.", "note": "This is one small glass. Its step scatters from glass to glass by 0.6 to 1.2 V, depending on the layer, so only the mean of many is a prediction. A state's shares are as the DFT code divides it among the atoms, and another division would give other shares.", "zero_of_the_shifts": "The blank only adds HfO₂ to HfO₂, which should shift nothing, yet its vacuum step lies 0.26 ± 0.05 V from that of the stack with no layer, for an unknown cause. So the zero of these shifts is unsure by about that much, and those from the blank were mostly more negative than the measured ones. This layer's mean shift is negative from the blank and positive from the stack with no layer, so the calculation doesn't show which way it moves a threshold.", "threshold_shift_of_all_cells_V": {"mean": -0.199, "standard_error": 0.051, "cells": 126, "mean_from_the_stack_with_no_layer": 0.058}, "r2SCAN": {"vacuum_step_hafnia_less_silica_eV": -0.956, "slab_gap_eV": 2.427, "highest_filled_state_shares": {"O": 0.94, "Si": 0.0, "Hf": 0.05, "Ta": 0.0, "V": 0.0}, "lowest_empty_state_shares": {"O": 0.27, "Si": 0.0, "Hf": 0.02, "Ta": 0.06, "V": 0.65}, "threshold_shift_V": -0.135, "largest_force_left_eV_per_angstrom": 0.065, "dopants": {"Ta": {"effective_coordination_number": 5.35, "oxygen_bond_angstrom": 1.949, "share_of_its_oxygens_on_Si": 0.0, "share_of_its_oxygens_on_Hf": 0.73}, "V": {"effective_coordination_number": 4.2, "oxygen_bond_angstrom": 1.739, "share_of_its_oxygens_on_Si": 0.22, "share_of_its_oxygens_on_Hf": 0.33}}, "Si_O_Si_bridges": 46, "oxygens_on_one_Si": 4, "O_O_bonds": 0}, "structure_from_the_learned_potentials": {"cell_angstrom": [10.5, 10.5, 30.0], "elements": "O O O Si O O Si Si O O O O O O Si O O Si Si O O O Si O O Si Si Si Si O O O Si Si O O O O O O O O O Si O Si O O O O O O Si Si Si O Si O Si O Si O O Si O Si Si O O O O O O O Hf Hf O O O Hf O O O Hf O Hf Hf O O O O Hf O Hf O O Hf O Hf O Hf O O Hf O Hf O O O O O O Hf O O O O Hf Hf Hf O O O O O Hf O Hf O O O Hf Hf Hf O O Hf O Hf O O O O O Ta O O O O O O V O Ta Ta O V O O O O Ta O Ta O O O O O Ta O O", "tags": "0101010001001100011110011111000000101000011100110011001110000000111100112121111221111222211111112111122221221222211122112221111212112112212211211111111111111111111111111111", "positions_angstrom": [[1.491, 1.993, 8.9], [2.008, 4.283, 10.3], [9.067, 2.102, 5.394], [5.071, 9.168, 11.612], [9.126, 8.83, 7.552], [8.988, 7.513, 17.138], [10.117, 4.784, 8.276], [3.852, 3.66, 6.563], [1.049, 8.034, 7.618], [5.176, 8.511, 10.144], [8.272, 7.332, 5.551], [5.706, 0.946, 8.121], [7.302, 2.189, 9.81], [0.216, 10.285, 8.606], [5.2, 6.271, 7.178], [8.322, 10.027, 5.356], [3.523, 3.583, 8.123], [0.558, 0.907, 9.68], [1.757, 4.727, 11.867], [0.203, 5.152, 12.123], [9.283, 9.454, 11.909], [2.605, 4.09, 5.651], [10.39, 8.672, 8.554], [3.986, 8.316, 12.476], [10.228, 3.403, 20.04], [8.4, 2.165, 11.001], [7.816, 10.0, 11.548], [9.292, 4.947, 11.373], [1.323, 4.971, 6.025], [8.034, 4.657, 5.748], [4.728, 7.453, 6.172], [4.507, 6.543, 8.625], [7.152, 0.854, 8.872], [3.943, 8.838, 6.468], [2.71, 7.723, 10.253], [4.949, 4.838, 6.473], [9.738, 4.803, 9.822], [9.481, 3.463, 7.572], [6.614, 1.457, 5.675], [8.233, 0.871, 7.653], [0.058, 4.29, 5.286], [7.509, 10.148, 9.943], [4.659, 0.19, 11.491], [3.964, 7.913, 9.257], [1.112, 4.947, 7.653], [1.286, 8.006, 6.006], [9.79, 1.684, 10.35], [3.588, 2.29, 10.56], [4.82, 10.1, 6.041], [6.773, 6.34, 7.439], [8.574, 3.528, 11.806], [10.365, 8.127, 10.057], [9.26, 3.594, 5.955], [5.319, 1.043, 6.531], [2.684, 3.052, 9.442], [2.659, 6.03, 12.248], [4.041, 1.618, 11.986], [9.29, 6.03, 7.636], [9.034, 8.709, 5.927], [0.013, 8.662, 5.278], [8.076, 6.075, 6.555], [2.578, 8.879, 5.617], [1.52, 6.485, 5.528], [8.101, 0.973, 6.03], [8.514, 7.96, 14.001], [2.647, 7.584, 11.879], [0.263, 9.098, 11.338], [1.242, 8.282, 12.328], [3.565, 8.89, 8.047], [4.25, 2.17, 6.135], [1.07, 10.464, 10.937], [7.825, 1.064, 12.149], [6.968, 5.345, 24.016], [4.512, 5.229, 19.356], [4.256, 5.582, 24.116], [8.891, 7.251, 20.552], [9.131, 3.704, 17.244], [8.03, 5.154, 14.696], [4.864, 0.785, 17.684], [4.373, 1.679, 24.155], [8.28, 0.23, 24.158], [1.197, 2.39, 17.408], [3.847, 5.153, 16.33], [5.014, 10.4, 19.68], [9.063, 1.403, 18.63], [7.038, 7.272, 23.329], [1.474, 3.538, 22.546], [5.335, 7.295, 24.549], [0.054, 3.462, 24.135], [6.783, 10.474, 20.583], [3.488, 2.917, 17.983], [7.36, 6.509, 13.537], [2.79, 0.085, 19.046], [6.582, 1.987, 14.196], [8.499, 1.246, 21.771], [8.672, 8.818, 19.348], [9.631, 9.052, 23.951], [0.45, 7.191, 20.619], [4.745, 6.712, 20.507], [7.001, 8.666, 16.043], [2.107, 8.701, 20.122], [8.097, 8.03, 24.722], [8.383, 6.155, 22.185], [9.246, 5.082, 23.709], [5.764, 1.928, 22.722], [9.107, 0.112, 20.169], [2.787, 2.088, 23.074], [4.967, 5.369, 22.301], [0.133, 5.136, 22.156], [2.402, 4.994, 23.553], [3.051, 10.471, 24.315], [8.556, 8.985, 22.24], [6.458, 3.85, 22.567], [6.62, 9.094, 12.216], [0.581, 10.043, 20.617], [4.71, 1.804, 20.224], [10.33, 6.742, 24.195], [4.246, 8.908, 23.785], [7.153, 7.57, 17.965], [5.117, 3.344, 19.143], [4.704, 3.629, 24.63], [5.564, 10.489, 24.275], [8.091, 3.269, 23.614], [6.895, 3.785, 20.618], [3.322, 9.71, 21.753], [0.712, 5.098, 19.911], [2.841, 7.072, 21.251], [9.458, 1.774, 23.492], [6.267, 9.453, 18.241], [0.279, 0.324, 24.103], [6.735, 7.06, 19.953], [8.495, 3.578, 19.234], [6.9, 0.089, 22.65], [9.829, 1.744, 16.613], [6.735, 3.214, 17.983], [2.95, 7.322, 24.011], [1.76, 0.192, 22.582], [4.192, 8.445, 19.614], [1.366, 6.799, 22.804], [5.871, 8.743, 22.382], [0.502, 1.789, 22.09], [9.052, 5.601, 19.434], [0.908, 8.768, 22.918], [5.947, 3.432, 15.326], [5.437, 9.779, 16.529], [0.383, 8.383, 15.377], [8.283, 2.4, 15.299], [8.18, 6.036, 11.782], [0.544, 1.704, 14.691], [1.179, 0.012, 16.849], [9.07, 10.461, 16.081], [4.343, 6.64, 15.666], [3.056, 2.106, 15.602], [2.786, 1.067, 17.44], [7.451, 4.147, 16.262], [2.178, 3.564, 12.855], [1.996, 2.377, 14.238], [1.732, 8.079, 18.164], [6.873, 5.749, 17.112], [3.465, 9.877, 16.252], [2.862, 1.255, 13.073], [1.838, 8.733, 16.461], [4.93, 7.728, 16.877], [2.251, 4.051, 16.857], [5.274, 2.364, 12.726], [2.901, 7.467, 15.285], [5.452, 6.586, 14.334], [1.386, 5.198, 18.01], [5.925, 0.384, 15.076], [8.988, 8.662, 15.685], [2.19, 4.213, 20.818], [1.444, 4.051, 15.223]]}, "structure_after_r2SCAN": {"cell_angstrom": [10.5, 10.5, 30.0], "elements": "O O O Si O O Si Si O O O O O O Si O O Si Si O O O Si O O Si Si Si Si O O O Si Si O O O O O O O O O Si O Si O O O O O O Si Si Si O Si O Si O Si O O Si O Si Si O O O O O O O Hf Hf O O O Hf O O O Hf O Hf Hf O O O O Hf O Hf O O Hf O Hf O Hf O O Hf O Hf O O O O O O Hf O O O O Hf Hf Hf O O O O O Hf O Hf O O O Hf Hf Hf O O Hf O Hf O O O O O Ta O O O O O O V O Ta Ta O V O O O O Ta O Ta O O O O O Ta O O", "tags": "0101010001001100011110011111000000101000011100110011001110000000111100112121111221111222211111112111122221221222211122112221111212112112212211211111111111111111111111111111", "positions_angstrom": [[1.491, 1.993, 8.9], [2.064, 4.305, 10.252], [9.067, 2.102, 5.394], [5.155, 9.175, 11.582], [9.126, 8.83, 7.552], [9.388, 7.633, 16.96], [10.117, 4.784, 8.276], [3.852, 3.66, 6.563], [1.049, 8.034, 7.618], [5.22, 8.501, 10.12], [8.272, 7.332, 5.551], [5.706, 0.946, 8.121], [7.327, 2.198, 9.792], [0.205, 10.285, 8.608], [5.2, 6.271, 7.178], [8.322, 10.027, 5.356], [3.523, 3.583, 8.123], [0.578, 0.903, 9.675], [1.846, 4.745, 11.821], [0.283, 5.098, 12.118], [9.349, 9.522, 11.833], [2.605, 4.09, 5.651], [10.39, 8.672, 8.554], [4.021, 8.396, 12.444], [10.647, 3.54, 19.86], [8.435, 2.182, 10.969], [7.865, 10.007, 11.513], [9.368, 4.936, 11.371], [1.323, 4.971, 6.025], [8.034, 4.657, 5.748], [4.728, 7.453, 6.172], [4.507, 6.543, 8.625], [7.152, 0.854, 8.872], [3.943, 8.838, 6.468], [2.738, 7.749, 10.251], [4.949, 4.838, 6.473], [9.788, 4.761, 9.822], [9.481, 3.463, 7.572], [6.614, 1.457, 5.675], [8.233, 0.871, 7.653], [0.058, 4.29, 5.286], [7.52, 10.145, 9.919], [4.888, 0.227, 11.417], [3.985, 7.92, 9.254], [1.112, 4.947, 7.653], [1.286, 8.006, 6.006], [9.826, 1.696, 10.344], [3.67, 2.271, 10.489], [4.82, 10.1, 6.041], [6.773, 6.34, 7.439], [8.594, 3.536, 11.802], [10.409, 8.116, 10.05], [9.26, 3.594, 5.955], [5.319, 1.043, 6.531], [2.705, 3.04, 9.432], [2.722, 6.056, 12.224], [4.241, 1.656, 11.897], [9.29, 6.03, 7.636], [9.034, 8.709, 5.927], [0.013, 8.662, 5.278], [8.076, 6.075, 6.555], [2.578, 8.879, 5.617], [1.52, 6.485, 5.528], [8.101, 0.973, 6.03], [8.923, 8.03, 13.842], [2.695, 7.616, 11.877], [0.323, 9.106, 11.313], [1.283, 8.294, 12.318], [3.565, 8.89, 8.047], [4.25, 2.17, 6.135], [1.139, 10.464, 10.905], [7.879, 1.069, 12.108], [7.495, 5.498, 23.836], [4.985, 5.396, 19.166], [4.783, 5.735, 23.936], [9.373, 7.41, 20.353], [9.502, 3.829, 17.034], [8.317, 5.277, 14.517], [5.25, 0.876, 17.517], [4.9, 1.832, 23.975], [8.807, 0.383, 23.978], [1.574, 2.5, 17.282], [4.247, 5.218, 16.208], [5.486, 10.512, 19.535], [9.475, 1.552, 18.452], [7.565, 7.425, 23.149], [2.001, 3.691, 22.366], [5.862, 7.448, 24.369], [0.581, 3.615, 23.955], [7.271, 10.623, 20.398], [3.889, 3.022, 17.848], [7.621, 6.684, 13.445], [3.205, 0.205, 18.916], [6.838, 2.112, 14.047], [9.009, 1.396, 21.593], [9.162, 8.977, 19.163], [10.158, 9.205, 23.771], [0.925, 7.319, 20.433], [5.224, 6.853, 20.34], [7.378, 8.746, 15.836], [2.558, 8.828, 19.949], [8.624, 8.183, 24.542], [8.91, 6.308, 22.005], [9.773, 5.234, 23.529], [6.29, 2.081, 22.542], [9.588, 0.254, 19.992], [3.314, 2.241, 22.894], [5.493, 5.522, 22.121], [0.651, 5.272, 21.971], [2.929, 5.147, 23.373], [3.578, 10.624, 24.135], [9.082, 9.138, 22.06], [6.985, 4.003, 22.387], [6.714, 9.039, 12.187], [1.05, 10.185, 20.437], [5.168, 1.915, 20.049], [10.856, 6.894, 24.015], [4.773, 9.062, 23.605], [7.561, 7.67, 17.778], [5.528, 3.484, 18.996], [5.23, 3.782, 24.45], [6.091, 10.642, 24.095], [8.618, 3.422, 23.434], [7.341, 3.924, 20.426], [3.854, 9.868, 21.558], [1.153, 5.218, 19.752], [3.33, 7.223, 21.091], [9.984, 1.927, 23.312], [6.713, 9.575, 18.049], [0.805, 0.477, 23.923], [7.207, 7.22, 19.78], [8.926, 3.743, 19.042], [7.427, 0.242, 22.47], [10.167, 1.865, 16.464], [7.116, 3.332, 17.815], [3.476, 7.475, 23.831], [2.287, 0.345, 22.402], [4.649, 8.566, 19.413], [1.893, 6.952, 22.624], [6.398, 8.896, 22.202], [1.025, 1.945, 21.91], [9.497, 5.749, 19.243], [1.435, 8.921, 22.738], [6.244, 3.554, 15.188], [5.812, 9.866, 16.373], [0.771, 8.537, 15.209], [8.57, 2.495, 15.126], [8.302, 6.09, 11.685], [0.838, 1.765, 14.587], [1.557, 0.127, 16.743], [9.432, 10.576, 15.935], [4.668, 6.729, 15.552], [3.405, 2.179, 15.463], [3.176, 1.175, 17.323], [7.79, 4.242, 16.082], [2.349, 3.53, 12.696], [2.287, 2.423, 14.137], [2.135, 8.187, 18.021], [7.262, 5.859, 16.95], [3.84, 9.966, 16.117], [3.104, 1.249, 13.004], [2.208, 8.863, 16.33], [5.316, 7.828, 16.719], [2.634, 4.129, 16.71], [5.454, 2.457, 12.597], [3.22, 7.521, 15.172], [5.714, 6.702, 14.179], [1.788, 5.308, 17.825], [6.257, 0.475, 14.901], [9.381, 8.779, 15.514], [2.667, 4.337, 20.596], [1.83, 4.12, 15.064]]}, "run_times": ["melt and quench of 2 cells with the learned potential PET-MAD, 64 runs (172 atoms): 2,149 to 5,078 s each on 4 vCPUs (AMD EPYC, Intel Xeon).", "r²SCAN relaxation, 128 runs (172 atoms): 144 to 738 s each on 16 vCPUs (AMD EPYC, Intel Xeon).", "HSE06 single point, 4 runs (172 atoms): 580 to 1,245 s each on 16 vCPUs (AMD EPYC, Intel Xeon)."]}